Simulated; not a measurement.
{"formula": "HfTiFeIr", "space_group": "F-43m", "property": "plasma frequency and Fermi velocity", "method": {"name": "r²SCAN", "program": "The DFT code and BoltzTraP2 26.3.1", "known_error": "In our tests on 28 metals, its plasma frequencies missed the measured ones by 13% in the median and were mostly too high, most of all in the magnets Fe and FeSn, at 1.7 and 2.6 times the measured."}, "notes": ["BoltzTraP2 interpolated the bands from 4960 irreducible k-points. The sums over the Fermi surface are at 300 K, without spin–orbit coupling. The plasma frequency is Drude's, unscreened. All electrons are taken to have one mean free path λ, which isn't calculated. Correlations that make electrons heavier are left out.", "These are the figures of the magnetic order that is given, and can change much with that order.", "The remaining notes are on the crystal's structure and ground state.", "r²SCAN puts the magnetic metals Cr, Fe and Co too low in energy beside many of their compounds, so one that has been made can seem unstable, most of all where that element is among its competing phases.", "r²SCAN can give a metal moments that are too large, or that the real one lacks, and can choose the wrong order."], "values": {"plasma_frequency_eV": 3.69, "rms_fermi_velocity_1e5_m_per_s": 4.51, "resistivity_times_mean_free_path_1e-16_ohm_m2": 17.4, "spin_polarisation_of_current_percent": 73}, "structure": {"cell": {"a": 6.288}, "sites": [["Hf", "4a", 0, 0, 0], ["Ti", "4b", 0.5, 0.5, 0.5], ["Fe", "4c", 0.25, 0.25, 0.25], ["Ir", "4d", 0.75, 0.75, 0.75]], "relaxed_in": "r²SCAN", "starting_structure": "a calculated one from the Alexandria database"}, "ground_state": {"method": "r²SCAN", "program": "dft", "energy_above_hull_meV_per_atom": 47, "magnetic_order": "ferrimagnetic"}, "notes_on_the_results": {"notes": ["The mean plasma frequency is 3.44 eV for the majority spin and 1.35 eV for the minority spin, which add in squares. In these sums the two spins have 0.31 and 0.09 states per eV and atom, with root-mean-square velocities of 4.78 and 3.46 × 10⁵ m/s. With one relaxation time, the current's spin polarisation is 73%, in favour of the majority spin."]}, "run_times": {"this_property": ["r²SCAN single point with band energies, 3 runs (4 atoms, 15×15×15 k-mesh, spin-polarised): from 25 s (bands at 56 k-points) to 29 s (bands at 286 k-points) on 4 vCPUs (AMD EPYC), summing to 80 s.", "r²SCAN single point with band energies, 13 runs (4 atoms, 15×15×15 k-mesh, spin-polarised): from 15 s (bands at 320 k-points) to 36 s (bands at 992 k-points) on 16 vCPUs, summing to 4.3 min.", "BoltzTraP2, band interpolation and Boltzmann transport, 5 runs (4 atoms, 8 bands): from 10 s (56 irreducible k-points) to 44 s (1,771 irreducible k-points) on 4 vCPUs (Intel Xeon), summing to 89 s.", "BoltzTraP2, band interpolation and Boltzmann transport (4 atoms, 8 bands, 4,960 irreducible k-points): 5.0 min on 32 vCPUs (Intel Xeon).", "Together these used 4.0 vCPU-hours."]}}